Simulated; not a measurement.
{"formula": "Dy3Co11B4", "space_group": "P6/mmm", "property": "plasma frequency and Fermi velocity", "method": {"name": "r²SCAN", "program": "Our DFT code and BoltzTraP2 26.3.1", "known_error": "In our tests on 28 metals, its plasma frequencies missed the measured ones by 13% in the median and were mostly too high, most of all in the magnets Fe and FeSn, at 1.7 and 2.6 times the measured."}, "notes": ["BoltzTraP2 interpolated the bands from 1196 irreducible k-points. The sums over the Fermi surface are at 300 K, without spin–orbit coupling. The plasma frequency is Drude's, unscreened. All electrons are taken to have one mean free path λ, which isn't calculated. Correlations that make electrons heavier are left out.", "These are the figures of the magnetic order that is given, and can change much with that order.", "The remaining notes are on the crystal's structure and ground state.", "Dy is calculated as trivalent, with its 4f electrons held in the core, so their moment and levels are left out. Its PAW file is pslibrary's, regenerated with an added f projector that was set by agreement with VASP.", "r²SCAN puts the magnetic metals Cr, Fe and Co too low in energy beside many of their compounds, so one that has been made can seem unstable, most of all where that element is among its competing phases.", "r²SCAN can give a metal moments that are too large, or that the real one lacks, and can choose the wrong order."], "caution": "The crystal's structure or ground state is in some doubt; see the notes after the results.", "values": {"plasma_frequency_eV": 2.7, "rms_fermi_velocity_1e5_m_per_s": 2.69, "resistivity_times_mean_free_path_1e-16_ohm_m2": 21.2, "lowest_plasma_frequency_eV": 2.5, "highest_plasma_frequency_eV": 3.07, "resistivity_times_mean_free_path_along_best_axis_1e-16_ohm_m2": 20.5, "resistivity_times_mean_free_path_along_worst_axis_1e-16_ohm_m2": 22.8, "spin_polarisation_of_current_percent": 41}, "structure": {"cell": {"a": 5.021, "c": 9.678}, "sites": [["Dy", "1a", 0, 0, 0], ["Dy", "2e", 0, 0, 0.3448], ["Co", "2c", "1/3", "2/3", 0], ["Co", "3g", 0.5, 0, 0.5], ["Co", "6i", 0.5, 0, 0.1998], ["B", "4h", "1/3", "2/3", 0.3518]], "relaxed_in": "r²SCAN", "starting_structure": "a measured one from the Crystallography Open Database"}, "ground_state": {"method": "r²SCAN", "program": "our DFT code", "energy_above_hull_meV_per_atom": 32, "magnetic_order_without_4f_moments": "ferromagnetic", "kind_of_order_is_decided_in_this_method": false}, "notes_on_the_results": {"notes": ["The plasma frequency is 2.50 eV in the ab plane and 3.07 along c, with a root mean square of 2.70.", "The resistivity times λ is 20.5 × 10⁻¹⁶ Ω m² in the ab plane and 22.8 along c, with a harmonic mean of 21.2.", "The mean plasma frequency is 2.27 eV for the majority spin and 1.46 eV for the minority spin, which add in squares. In these sums the two spins have 0.15 and 0.31 states per eV and atom, with root-mean-square velocities of 3.95 and 1.77 × 10⁵ m/s. With one relaxation time, the current's spin polarisation is 41%, in favour of the majority spin.", "The remaining notes are on the crystal's structure and ground state.", "The magnetic order is undecided, since the lowest states are too close to rank with confidence.", "In its magnetic order, a distortion strains the crystal by up to 0.3% and shifts atoms by up to 0.03 Å, which is averaged out in the structure that is given.", "The search for the ground state has two passes, and its times and messages cover both. That descent is used where it ends clearly lower. The competing phases had no such descent, so a magnetic one may have a lower state too, which would raise the crystal against it.", "The filling of the orbitals can lower the symmetry, and so split sites and k-points that would be equivalent. The space group, polarity and names of k-points here are those of the structure with any slight distortion averaged out. To within 0.01 Å, the relaxed atoms themselves have the space group Cmmm."]}, "run_times": {"this_property": ["Our DFT code, r²SCAN single point with band energies, 11 runs (18 atoms, 512 k-points, spin-polarised): from 50 s (bands at 75 k-points) to 3.3 min (bands at 299 k-points) on 16 vCPUs (Intel Xeon), summing to 19 min.", "BoltzTraP2, band interpolation and Boltzmann transport, 4 runs (18 atoms): from 7 s (19 bands, 75 irreducible k-points) to 19 s (20 bands, 1,196 irreducible k-points) on 4 vCPUs, summing to 47 s.", "Together these used 5.2 vCPU-hours."]}}